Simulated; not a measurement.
{"film": "organosilicate glass (SiCOH) with CH₂ as a quarter of its bridges", "guest": "Be", "method": "Plane-wave PAW DFT in our DFT code, at Γ, in fixed periodic cells with one added atom of the guest. Many starts were proposed by a learned potential, and r²SCAN found every structure here, with a cutoff of 330 eV, coarse grids and a held total spin. Energies are single points at those structures, with a free spin and the program's search for lower electronic states, in r²SCAN, r²SCAN+rVV10 and PBEsol at 570 eV, and in HSE06 and DD-PBE0 at 510 eV. (The cutoffs are smooth, and the program's warnings quote their upper ends, 10% higher.) Another method may prefer another site, spin or path than r²SCAN's. DD-PBE0 is PBE0 with 1/ε∞ of exact exchange, here 0.44. A full shell with a wide gap was tested for a magnetic state only in r²SCAN. There is no spin–orbit coupling, and no thermal or zero-point term. A cell's highest filled and lowest empty Kohn–Sham levels are given where they lie at the guest, shifted for its images, which can put them outside the gap.", "cells": "The film is modelled by 5 periodic cells, with no surface, which were chosen from 12 for a low energy and a wide gap. Each was built from chosen groups, with no dangling bond, by Wooten, Winer and Weaire's bond switching on our own rough springs, at a chosen 1.75 g/cm³, so its chemistry is assumed, and a deposited film has more defects. The learned potential PET-MAD-S 1.6 then relaxed each, with or without a brief anneal, and kept whichever of 50 or more local disturbances lowered it, and r²SCAN+rVV10 relaxed it to zero stress. This record uses 3 of them.", "check_against_measurements": "We found no measured energy of solution or charge level to check these against. Ten ions' bonds in silica, two silicate glasses and As₂Se₃ were a mean of 3.7% from those in X-ray absorption, and mostly too long, which missed our mark of 3%. The measured ions have compensating charges nearby, which these lack, and six are in a glass of another composition.", "known_errors": "Cells scatter by a median 0.14 eV, and in 10 trials another seed's first search moved the stablest energy by a mean of 0.15 eV (each about 6% of a typical one), and at worst by 0.65 eV. In cells four times as large, 9 energies at charge +1 moved by a mean of 0.02 eV (about 1%), 16 at +2 by 0.10 eV (2%), and 10 at higher charges by 0.25 eV (5%), and at worst by 0.53 eV. About a tenth of charged sites have a potential that is centred away from the guest, and can be further off. VASP's r²SCAN, at the same structures, differed from 21 energies of solution by a mean of 0.04 eV (1.5%). A search twice as hard found a site over 0.1 eV lower for 16 of 81 charges, and ended that much higher for 3. Real films have rarer and deeper sites, and other defects, than a few small cells do, and their density may differ.", "film_alone": {"atoms_in_a_cell": {"Si": 32, "C": 16, "O": 48, "H": 32}, "density_g_per_cm3": 1.85, "r²SCAN_permittivity_at_Γ_as_a_median_of_three_cells": {"static": 3.51, "optical": 2.25}, "gap_at_Γ_eV": {"r²SCAN": 5.6, "r²SCAN+rVV10": 5.43, "PBEsol": 5.04, "HSE06": 6.34, "DD-PBE0": 8.67}}, "definitions": "An energy of solution is that of moving one atom from its own crystal (hcp Be, relaxed in each semilocal method on a dense mesh), or from the vacuum, to the lowest site found in a cell. Any electrons go to or from the middle of that method's gap. A real contact sets another Fermi level, and each eV higher adds the charge × 1 eV, so a negative energy needn't mean that the metal dissolves. A charge is the whole cell's, and needn't be the guest's oxidation state. Its images are corrected by Kumagai and Oba's scheme. Charges from 0 to +2 were tried. A learned potential relaxed over 100 starts in a cell, in its voids and its bonds, and at each charge r²SCAN relaxed the lowest few and some others. The guest replaces no atom, so a slow reaction with the film could end lower. A charge has values only if r²SCAN leaves no loose electron, hole or spin in the film in at least half of the cells, though the film's own bonds may take up or give a pair of electrons. A level under 0 or over the gap lies in a band. Two of the film's atoms count as bonded up to 0.33 Å over their covalent radii's sum, unless both are Si, Ge, B or P and they share two or more N, O or C neighbours. A bond is listed as broken or made only if their distance also changes by over 0.5 Å, and a metal's contacts with metals, Si or Ge aren't listed.", "stablest_charge_at_mid-gap": {"r²SCAN": "0", "r²SCAN+rVV10": "0", "PBEsol": "0", "HSE06": "0", "DD-PBE0": "0"}, "its_mean_energy_of_solution_eV": {"from_its_crystal": {"r²SCAN": 0.79, "r²SCAN+rVV10": 0.75, "PBEsol": 1.0}, "from_the_free_atom": {"r²SCAN": -3.0, "r²SCAN+rVV10": -3.13, "PBEsol": -2.98, "HSE06": -2.78, "DD-PBE0": -2.77}}, "mean_charge_levels_over_the_valence_edge_eV": {"r²SCAN": {"+2/0": 2.09}, "r²SCAN+rVV10": {"+2/0": 2.08}, "PBEsol": {"+2/0": 2.0}, "HSE06": {"+2/0": 2.73}, "DD-PBE0": {"+2/0": 4.1}}, "methods_agree_on": {"the_stablest_charge": true, "the_sign_from_its_crystal": true, "the_sign_from_the_free_atom": true}, "by_charge": {"0": {"mean_from_its_crystal_eV": {"r²SCAN": 0.79, "r²SCAN+rVV10": 0.75, "PBEsol": 1.0}, "mean_from_the_free_atom_eV": {"r²SCAN": -3.0, "r²SCAN+rVV10": -3.13, "PBEsol": -2.98, "HSE06": -2.78, "DD-PBE0": -2.77}, "r²SCAN_lowest_sites": {"cell 1": {"from_its_crystal_eV": 0.72, "film's_bonds_changed": {"broken": {"C–H": 1}}, "neighbours_Å": "H 1.36, O 1.68, C 1.76", "guest's_Bader_charge_e": 1.71, "cell's_moment_μB": 0, "highest_filled_level": {"over_the_film's_valence_edge_eV": 0.85, "share_on_the_guest": 0.13}, "atoms_within_3.6_Å_of_the_guest_xyz": "H -0.79 -1.06 -0.32; O -0.46 0.80 1.41; C 1.34 0.63 -0.95; H 2.04 -0.21 -1.00; Si 0.66 0.77 -2.63; Si -2.11 1.06 1.64; O -2.76 0.95 0.16; Si 0.52 0.68 2.81; O 1.13 -2.34 1.53; Si 2.24 2.07 -0.27; O 2.05 0.47 2.38; O -0.61 1.81 -2.61; O 1.39 2.79 0.96; O 0.10 -0.65 -3.21; H -2.68 -1.77 -0.72; O 0.05 -0.76 3.41; H 1.64 -2.78 -1.36"}, "cell 2": {"from_its_crystal_eV": 0.98, "film's_bonds_changed": {"broken": {"C–H": 1}}, "neighbours_Å": "H 1.35, O 1.67, C 1.77", "guest's_Bader_charge_e": 1.7, "cell's_moment_μB": 0, "highest_filled_level": {"over_the_film's_valence_edge_eV": 0.73, "share_on_the_guest": 0.12}, "atoms_within_3.6_Å_of_the_guest_xyz": "H -0.62 1.08 -0.53; O 1.66 -0.05 0.20; C -0.34 -1.62 0.64; H -0.70 -2.23 -0.19; Si 1.46 -1.69 0.86; Si 2.87 1.03 -0.12; H 0.43 1.11 -2.85; Si -1.46 -1.78 2.07; H -3.17 -0.52 0.88; O 2.24 2.52 0.01; O 2.15 -1.37 -2.45"}, "cell 3": {"from_its_crystal_eV": 0.68, "film's_bonds_changed": {"broken": {"Si–O": 1, "C–H": 1}, "made": {"Si–H": 1}}, "neighbours_Å": "O 1.41, C 1.66", "guest's_Bader_charge_e": 1.73, "cell's_moment_μB": 0, "atoms_within_3.6_Å_of_the_guest_xyz": "O 0.32 1.37 -0.16; C -0.33 -1.62 0.20; H -0.05 -2.00 -0.80; Si -2.13 -1.97 0.36; O -2.86 -0.50 0.38; Si 0.12 2.91 -0.53; Si 0.68 -2.66 1.30; H 0.25 0.37 3.32; O -1.99 -0.59 -2.77; O 0.53 -1.07 -3.32; O 2.58 0.20 -2.44; H 2.64 2.23 -0.89; O 0.96 -2.04 2.78"}}}, "+1": {"mean_from_its_crystal_eV": {"r²SCAN": 2.07, "r²SCAN+rVV10": 1.94, "PBEsol": 2.17}, "mean_from_the_free_atom_eV": {"r²SCAN": -1.73, "r²SCAN+rVV10": -1.94, "PBEsol": -1.81, "HSE06": -1.72, "DD-PBE0": -1.86}, "r²SCAN_lowest_sites": {"cell 1": {"from_its_crystal_eV": 2.0, "charge_correction_in_that_eV": 0.47, "film's_bonds_changed": {"broken": {"Si–O": 1}}, "neighbours_Å": "O 1.46, O 1.67, O 1.75, O 1.90", "guest's_Bader_charge_e": 1.77, "cell's_moment_μB": 1.0, "guest's_Hirshfeld_moment_μB": 0.01, "highest_filled_level": {"over_the_film's_valence_edge_eV": 0.65, "share_on_the_guest": 0.01}, "lowest_empty_level": {"over_the_film's_valence_edge_eV": 3.09, "share_on_the_guest": 0.01}, "atoms_within_3.6_Å_of_the_guest_xyz": "O 0.96 -0.78 -0.78; O -0.94 1.06 -0.89; O 0.86 0.90 1.22; O -1.71 -0.69 0.46; Si -2.43 0.65 -0.24; Si 2.11 1.87 0.46; Si -0.32 2.48 -1.55; Si 1.75 -1.06 -2.13; Si 0.87 0.58 2.90; C 1.49 2.43 -1.23; Si -1.95 -2.25 0.98; O 0.53 -0.99 2.95; O -0.87 -3.13 0.20; H 1.97 1.83 -2.01; H -2.29 1.84 1.83"}, "cell 2": {"from_its_crystal_eV": 2.48, "charge_correction_in_that_eV": 0.48, "film's_bonds_changed": "none", "neighbours_Å": "O 1.60, O 1.61", "guest's_Bader_charge_e": 1.04, "cell's_moment_μB": 1.0, "guest's_Hirshfeld_moment_μB": 0.65, "highest_filled_level": {"over_the_film's_valence_edge_eV": 1.57, "share_on_the_guest": 0.69}, "lowest_empty_level": {"over_the_film's_valence_edge_eV": 3.96, "share_on_the_guest": 0.43}, "atoms_within_3.6_Å_of_the_guest_xyz": "O 1.38 0.62 0.51; O -0.08 0.33 -1.57; Si 2.36 -0.55 1.27; Si 0.50 -0.88 -2.59; Si -0.42 1.99 -1.94; Si 1.93 2.17 0.07; O 2.44 -1.75 0.16; C 0.42 2.95 -0.60; O -0.20 -2.24 -2.12; H -0.30 3.14 0.20; O 2.10 -0.96 -2.32; O -2.00 2.06 -1.73; H -1.38 -0.67 3.04; C 1.65 -0.92 2.91; H -1.49 1.08 2.99; H 1.00 -1.80 2.85"}, "cell 3": {"from_its_crystal_eV": 1.72, "charge_correction_in_that_eV": 0.47, "film's_bonds_changed": {"broken": {"Si–O": 1}}, "neighbours_Å": "O 1.43, O 1.62, O 1.63", "guest's_Bader_charge_e": 1.76, "cell's_moment_μB": 1.0, "guest's_Hirshfeld_moment_μB": 0.01, "highest_filled_level": {"over_the_film's_valence_edge_eV": 0.48, "share_on_the_guest": 0.01}, "lowest_empty_level": {"over_the_film's_valence_edge_eV": 2.85, "share_on_the_guest": 0.01}, "atoms_within_3.6_Å_of_the_guest_xyz": "O -0.04 -1.43 0.11; O 0.47 0.78 -1.34; O -0.34 0.87 1.34; O -1.77 1.72 -0.51; H 2.32 0.39 1.07; Si -0.58 2.09 -1.56; Si -1.61 1.96 1.10; Si 0.55 0.37 2.77; Si 0.55 -2.91 -0.01; Si 1.63 0.22 -2.50; C 2.32 0.45 2.17; H 0.10 -1.59 -3.02; O 2.11 -2.75 -0.46; H -1.12 -1.40 3.02; O 0.21 3.38 -1.06; C 1.18 -1.43 -3.09"}}}, "+2": {"mean_from_its_crystal_eV": {"r²SCAN": 2.22, "r²SCAN+rVV10": 2.02, "PBEsol": 2.03}, "mean_from_the_free_atom_eV": {"r²SCAN": -1.58, "r²SCAN+rVV10": -1.87, "PBEsol": -1.95, "HSE06": -1.91, "DD-PBE0": -2.29}, "r²SCAN_lowest_sites": {"cell 1": {"from_its_crystal_eV": 2.22, "charge_correction_in_that_eV": 1.79, "film's_bonds_changed": "none", "neighbours_Å": "O 1.66, O 1.72, O 1.74, O 1.74", "guest's_Bader_charge_e": 1.78, "cell's_moment_μB": 0, "atoms_within_3.6_Å_of_the_guest_xyz": "O 0.50 1.11 -1.13; O -0.23 0.62 1.59; O 0.80 -1.54 -0.05; O -1.43 -0.90 -0.43; Si -0.60 -2.38 -0.51; Si -1.16 -0.41 2.59; Si -2.90 -0.38 0.27; Si 0.89 0.64 -2.74; Si 1.13 2.73 -0.72; O 0.41 -0.86 -2.93; O 0.46 2.96 0.74; Si 0.20 2.22 2.15; H 3.02 0.09 0.77; Si 2.47 -1.93 -0.41; O -0.36 -1.80 2.62; O -2.58 -0.47 1.84; O -3.06 1.10 -0.23; C 3.38 -0.35 -0.17"}, "cell 2": {"from_its_crystal_eV": 2.67, "charge_correction_in_that_eV": 1.8, "film's_bonds_changed": "none", "neighbours_Å": "O 1.59, O 1.60, O 1.61, O 1.87", "guest's_Bader_charge_e": 1.77, "cell's_moment_μB": 0, "atoms_within_3.6_Å_of_the_guest_xyz": "O -0.04 -1.49 0.54; O -1.25 0.87 0.51; O 1.30 0.63 -0.71; O -0.80 0.02 -1.69; Si -2.18 0.20 -0.78; Si 0.60 0.66 -2.28; Si 1.49 -2.13 0.90; O 2.42 -0.80 1.04; Si 2.78 0.49 0.11; O -2.52 -1.27 -0.25; Si -1.56 -2.40 0.42; Si -1.77 1.13 2.11; O -0.49 0.87 3.04; O 1.32 -0.44 -3.18; O 1.92 -3.01 -0.35"}, "cell 3": {"from_its_crystal_eV": 1.76, "charge_correction_in_that_eV": 1.77, "film's_bonds_changed": "none", "neighbours_Å": "O 1.58, O 1.63, O 1.63, O 1.66", "guest's_Bader_charge_e": 1.76, "cell's_moment_μB": 0, "atoms_within_3.6_Å_of_the_guest_xyz": "O -1.31 0.67 0.58; O 0.17 -0.92 -1.34; O 0.42 -1.25 0.96; O 0.78 1.46 -0.10; Si 0.74 -2.19 -0.39; Si -0.57 2.20 0.62; Si -0.32 -0.43 -2.89; Si 2.43 1.64 -0.50; Si 0.82 -1.16 2.64; O 3.00 0.22 0.02; O -1.64 0.42 -2.53; Si -2.91 0.11 0.91; O -0.22 2.54 2.13; O 2.31 -2.33 -0.51; H -2.76 -1.73 -0.66; H 2.40 0.67 2.32; C 1.60 0.46 3.03; C -3.36 -0.82 -0.59; O -0.18 -3.44 -0.64; O -2.76 -0.95 2.10"}}}}, "doubts": ["Some of these results are doubtful; see the notes after them."], "notes_on_the_results": {"doubts": ["No lower charge than the stablest was tried."]}, "run_times": ["the guest's starting places, by geometry alone, 3 runs: 17 to 19 s each on 4 vCPUs (Intel Xeon).", "relaxations with a learned potential, and not DFT, 18 runs (129 atoms): 6 to 25 s each on one shared H100.", "relaxations at each charge, in r²SCAN at the searches' cutoff, in our DFT code, 3 runs (129 atoms): 888 to 1,218 s each on 8 vCPUs (AMD EPYC, Intel Xeon).", "single points in r²SCAN, then r²SCAN+rVV10, then PBEsol, with the search for lower states, in our DFT code, 12 runs (128 to 129 atoms): 62 to 958 s each on 8 vCPUs (AMD EPYC, AMD EPYC 9755, Intel Xeon).", "single points in HSE06, then DD-PBE0, with the search for lower states, in our DFT code, 3 runs (128 atoms): 14 to 16 s each on one H200.", "single points in HSE06, then DD-PBE0, with the search for lower states, in our DFT code, 9 runs (129 atoms): 14 to 62 s each on one H100.", "relaxations of the film with the guest taken out, in r²SCAN at the searches' cutoff, in our DFT code, 3 runs (128 atoms): 231 to 280 s each on 4 vCPUs (AMD EPYC 9755).", "relaxations at each charge, in r²SCAN at the searches' cutoff, in our DFT code (129 atoms): 46 s on 4 vCPUs (AMD EPYC 9755).", "single points in r²SCAN, with the search for lower states, in our DFT code (128 atoms): 60 s on 8 vCPUs (AMD EPYC 9755).", "the free atom in r²SCAN, in our DFT code (1 atoms): 161 s on 8 vCPUs (AMD EPYC).", "the free atom in r²SCAN+rVV10, in our DFT code (1 atoms): 165 s on 8 vCPUs (AMD EPYC).", "the free atom in PBEsol, in our DFT code (1 atoms): 28 s on 8 vCPUs (AMD EPYC).", "the free atom in HSE06, in our DFT code (1 atoms): 61 s on 8 vCPUs (AMD EPYC).", "the free atom in DD-PBE0, in our DFT code (1 atoms): 37 s on 8 vCPUs (AMD EPYC).", "the guest's own crystal, relaxed in r²SCAN, in our DFT code (2 atoms): 19 s on 8 vCPUs (AMD EPYC).", "the guest's own crystal, relaxed in r²SCAN+rVV10, in our DFT code (2 atoms): 23 s on 8 vCPUs (AMD EPYC).", "the guest's own crystal, relaxed in PBEsol, in our DFT code (2 atoms): 16 s on 8 vCPUs (AMD EPYC)."]}